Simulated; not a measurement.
{"formula": "Mn8PoO16", "space_group": "P-1", "property": "magnetic ground state among collinear orders", "method": {"name": "r²SCAN+U (U = 1.7 eV on Mn)", "program": "dft", "known_error": "On oxides and halides with a U in our tests, it told rightly whether a magnet has a net moment or is an antiferromagnet in 158 of 184, missed measured ordered moments by 0.3 μB on average, and gave an order to 10 of 11 that really have none."}, "notes": ["The moments are spins alone, and a site's is that within a sphere whose radius is about 0.4 of its atom's shortest bond.", "A label such as Mn3 counts that element's sites, in the structure's order.", "The values with spin–orbit coupling rest on a further run, with no atom moved and the spins started along c. All the others leave it out.", "The polarisation is averaged over about 0.1 eV.", "Nearly all the compounds of Po from which the hull is built are copies of like elements' compounds, so a missing competing phase is likelier than usual."], "caution": "Some of these results are doubtful; see the notes after them.", "values": {"magnetic_order": "ferromagnetic", "kind_of_order_is_decided_in_this_method": false, "net_moment_μB_per_formula_unit": 26.0, "magnetisation_T": 1.09, "site_moments_μB": {"Mn3": 2.81, "Mn4": 2.87, "Mn2": 3.04, "Mn1": 3.0, "Po": -0.05, "O6": -0.1, "O8": -0.04, "O7": -0.1, "O5": -0.08, "O3": -0.05, "O2": -0.03, "O1": -0.04}, "spin_polarisation_at_fermi_level_percent": 100, "whole_band_gap_of_the_insulating_spin_eV": 1.81, "with_spin_orbit": {"sizes_of_spin_moments_μB": {"Mn": {"from": 2.77, "to": 3.02}}, "net_spin_moment_μB_per_formula_unit": 26.04}, "without_it_on_the_same_k_points": {"sizes_of_spin_moments_μB": {"Mn": {"from": 2.81, "to": 3.04}}, "net_spin_moment_μB_per_formula_unit": 26.0}, "list_of_orders": [{"order": "parallel spins", "energy_meV_per_magnetic_atom": 0}, {"order": "spins opposed in none of the Mn4–Mn4 pairs at 2.89 Å, all of the Mn2–Mn3 pairs at 2.89 Å, none of the Mn3–Mn3 pairs at 2.92 Å, none of the Mn1–Mn2 pairs at 3.40 Å, none of the Mn2–Mn4 pairs at 3.42 Å, all of the Mn3–Mn4 pairs at 3.42 Å and all at 3.46 Å", "energy_meV_per_magnetic_atom": 10.4}, {"order": "spins opposed in none of the Mn4–Mn4 pairs at 2.89 Å, all of the Mn2–Mn3 pairs at 2.89 Å, all of the Mn3–Mn3 pairs at 2.92 Å, none of the Mn1–Mn2 pairs at 3.40 Å, none of the Mn2–Mn4 pairs at 3.42 Å, all of the Mn3–Mn4 pairs at 3.42 Å and all at 3.46 Å", "energy_meV_per_magnetic_atom": 12.3}, {"order": "spins opposed in all of the Mn4–Mn4 pairs at 2.89 Å, none of the Mn2–Mn3 pairs at 2.89 Å, none of the Mn3–Mn3 pairs at 2.92 Å, none of the Mn1–Mn2 pairs at 3.40 Å, none of the Mn2–Mn4 pairs at 3.42 Å, none of the Mn3–Mn4 pairs at 3.42 Å and none at 3.46 Å", "energy_meV_per_magnetic_atom": 13.1}]}, "structure": {"cell": {"a": 5.856, "b": 7.059, "c": 7.071, "alpha": 86.6, "beta": 77.58, "gamma": 77.94}, "sites": [["Mn", "2i", 0.0846, 0.4823, 0.1871], ["Mn", "2i", 0.1808, 0.8144, 0.48], ["Mn", "2i", 0.3256, 0.1827, 0.5215], ["Mn", "2i", 0.4183, 0.5183, 0.8198], ["Po", "1a", 0, 0, 0], ["O", "2i", 0.0712, 0.0495, 0.662], ["O", "2i", 0.0819, 0.2912, 0.385], ["O", "2i", 0.0966, 0.6593, 0.9573], ["O", "2i", 0.2303, 0.3822, 0.7093], ["O", "2i", 0.276, 0.6189, 0.2932], ["O", "2i", 0.3942, 0.3609, 0.0515], ["O", "2i", 0.4198, 0.9562, 0.3614], ["O", "2i", 0.4215, 0.7079, 0.6214]], "relaxed_in": "r²SCAN+U (U = 1.7 eV on Mn)", "starting_structure": "a guess, made by putting other elements into another crystal's structure, with its cell estimated from like compounds, by learned potentials and a fit to DFT's volumes"}, "ground_state": {"method": "r²SCAN+U", "program": "dft", "energy_above_hull_meV_per_atom": 52}, "notes_on_the_results": {"notes": ["By their coarse meshes of k-points, the list's energies can be several meV off.", "The crystal's relaxation began in space group P1 with 25 atoms in the primitive cell, and ended within 0.03 Å of the higher symmetry of space group P-1.", "The magnetic order is undecided, since the lowest states are too close to rank with confidence. One of them has opposed spins and no net moment, and the values are for another.", "No state is clearly lower than this one, of those found from 43 collinear starts. The list's distances and energies, per Mn, are from rougher runs with fewer k-points, on the structure relaxed from parallel spins. With the two compared states relaxed and with the full k-points, the best other state (spins opposed in none of the Mn4–Mn4 pairs at 2.89 Å, all of Mn2–Mn3 at 2.89 Å, all of Mn3–Mn3 at 2.92 Å, none of Mn1–Mn2 at 3.40 Å, none of Mn2–Mn4 at 3.42 Å, all of Mn3–Mn4 at 3.42 Å and all at 3.46 Å) lies 0.3 meV per Mn lower. That is so slight that parallel spins are shown by convention. The list leaves out further states, from +13.9 up.", "The best other state, which lay at +12.3 meV per Mn in the rougher runs, has relaxed into a structure that differs from the ground state's by a strain of up to 1.6% and shifts of up to 0.07 Å. A start with parallel spins that is relaxed from there reaches no clearly lower form.", "The electrons with a U may settle in several states, and this is the lowest that a search found in this cell.", "It is a half-metal, with its gap in the minority spin.", "The crystal comes out as a metal with its U, which suits insulators: a U favours moments, and an order of charges or orbitals that would open a gap can be missed.", "Spin–orbit coupling takes the ground state's density of states at the Fermi level from 0.15 to 0.09 per eV per atom."]}}